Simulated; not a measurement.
{"formula": "Sc7Ge2Te2", "space_group": "Imm2", "property": "electric field gradients and quadrupole couplings", "method": {"name": "r²SCAN", "program": "dft", "known_error": "In our tests on 74 crystals, none a known magnet or with a U, 83 quadrupole couplings lay typically 10% from the measured ones, but small ones can be far off, and in four salts with nearly degenerate d orbitals Fe's Mössbauer splittings were mostly 1.6 to 3 times too large."}, "notes": ["The gradients are for atoms at rest. Vzz is the tensor's principal value of largest size. A coupling is the size of eQVzz/h, for the isotope's tabulated quadrupole moment Q (Stone, IAEA, INDC(NDS)-0833, 2021). A site's number counts its element's sites in the structure's order.", "Spin–orbit coupling is left out, which can move the gradients at and beside Te. In our tests it moved some heavy elements' by next to nothing, and Bi's in Bi₂Se₃ by over half.", "The gradients are those of the magnetic state, whose order, uneven filling of the orbitals or slight distortion can give a site a gradient or an asymmetry that the structure's symmetry forbids. Where it makes a site's atoms differ, the largest is given. An NQR line leaves out the hyperfine field of that order, which would split it.", "The remaining notes are on the crystal's structure and ground state.", "r²SCAN can give a metal moments that are too large, or that the real one lacks, and can choose the wrong order."], "caution": "Some of these results are doubtful; see the notes after them.", "values": {"sites": {"Sc1": {"Vzz_1e21_V_per_m2": 1.72, "asymmetry": 0.98, "isotope": "45Sc", "quadrupole_coupling_size_MHz": 9.14, "highest_NQR_line_MHz": 1.75}, "Sc2": {"Vzz_1e21_V_per_m2": 2.11, "asymmetry": 0.87, "Vzz_axis": "along a", "isotope": "45Sc", "quadrupole_coupling_size_MHz": 11.2, "highest_NQR_line_MHz": 2.21}, "Sc3": {"Vzz_1e21_V_per_m2": 2.38, "asymmetry": 0.6, "Vzz_axis": "at 86° to its shortest bond (to Ge)", "isotope": "45Sc", "quadrupole_coupling_size_MHz": 12.7, "highest_NQR_line_MHz": 2.61}, "Sc4": {"Vzz_1e21_V_per_m2": 0.56, "asymmetry": 0.67, "Vzz_axis": "at 80° to its shortest bond (to Ge)", "isotope": "45Sc", "quadrupole_coupling_size_MHz": 2.96, "highest_NQR_line_MHz": 0.605}, "Ge": {"Vzz_1e21_V_per_m2": -7.69, "asymmetry": 0.35, "isotope": "73Ge", "quadrupole_coupling_size_MHz": 36.4, "highest_NQR_line_MHz": 6.01}, "Te1": {"Vzz_1e21_V_per_m2": 5.45, "asymmetry": 0.91}, "Te2": {"Vzz_1e21_V_per_m2": 2.04, "asymmetry": 0.7}}}, "structure": {"cell": {"a": 4.012, "b": 13.912, "c": 8.841}, "sites": [["Sc", "2a", 0, 0, 0], ["Sc", "4d", 0, 0.1297, 0.403], ["Sc", "4d", 0, 0.3171, 0.6139], ["Sc", "4d", 0, 0.3482, 0.2426], ["Ge", "4d", 0, 0.2349, 0.9222], ["Te", "2a", 0, 0, 0.6609], ["Te", "2b", 0, 0.5, 0.7604]], "relaxed_in": "r²SCAN", "starting_structure": "a calculated one from the Alexandria database"}, "ground_state": {"method": "r²SCAN", "program": "dft", "energy_above_hull_meV_per_atom": 41, "magnetic_order": "antiferromagnetic"}, "notes_on_the_results": {"notes": ["At Ge, Te1 and Te2, a coarser mesh of k-points may change the gradient by up to a quarter, or by 0.04 × 10²¹ V/m² where it is small.", "Where the asymmetry is near 1, Vzz's sign and axis say little."]}, "run_times": {"this_property": ["r²SCAN single point with electric field gradients, 2 runs (22 atoms, spin-polarised): 3.0 min (180 k-points) and 5.9 min (441 k-points) on 16 vCPUs (AMD EPYC)."]}}